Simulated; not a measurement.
{"formula": "AlCr5Se8", "space_group": "F-43m", "property": "infrared spectrum", "method": {"name": "r²SCAN, from the harmonic vibrations at Γ and the Born charges, with those charges from Berry phases, and with the electronic permittivity in HSE06", "program": "dft", "known_error": "In our tests of r²SCAN on 200 measured infrared and Raman lines of 41 crystals, half of the frequencies were within 1.6% and nine in ten within 7%, soft ones worst, but no intensity was compared with a measurement; none of those tests was on a magnet."}, "notes": ["In our tests HSE06's electronic permittivity was 5% below the measured one in MnO, and 7 to 25% below PBEsol+U's in four oxides.", "By symmetry, the optical modes are 3A1 + 3E, seen in Raman spectra alone; 7T2, seen in both Raman and infrared spectra; and 3T1, seen in neither.", "Only a few kinds of bond are examined in naming a mode's motion, so it may also stretch others.", "The lines are at their harmonic, transverse frequencies. Stability away from Γ wasn't calculated. Intensities are areas, averaged over directions and for a mole of the formula as it's written. A relative one has the largest as 100, and is null where symmetry forbids the line. Only the main shares of the kinetic energy are given.", "The remaining notes are on the crystal's structure and ground state.", "r²SCAN can choose the wrong magnetic order, or give one to a crystal that really has none."], "caution": "The crystal's structure or ground state is in some doubt; see the notes after the results.", "structure": {"cell": {"a": 10.602}, "sites": [["Al", "4a", 0, 0, 0], ["Cr", "4c", 0.25, 0.25, 0.25], ["Cr", "16e", 0.6221, 0.6221, 0.6221], ["Se", "16e", 0.3851, 0.3851, 0.3851], ["Se", "16e", 0.8677, 0.8677, 0.8677]], "relaxed_in": "r²SCAN", "starting_structure": "a calculated one from the Alexandria database"}, "values": {"infrared_active_lines": 7, "strongest_line_cm-1": 322, "its_intensity_km_per_mol": 1680, "total_intensity_km_per_mol": 2643, "highest_polar_longitudinal_frequency_cm-1": 335, "lines": [{"frequency_cm-1": 95, "symmetry": "T1", "relative_intensity": null, "raman_active": false, "kinetic_energy": "Se 70%, Cr 30%"}, {"frequency_cm-1": 104, "symmetry": "T2", "relative_intensity": 0, "raman_active": true, "kinetic_energy": "Se 57%, Cr 42%"}, {"frequency_cm-1": 120, "symmetry": "T2", "relative_intensity": 2, "raman_active": true, "kinetic_energy": "Se 76%"}, {"frequency_cm-1": 133, "symmetry": "T1", "relative_intensity": null, "raman_active": false, "kinetic_energy": "Se 99%"}, {"frequency_cm-1": 138, "symmetry": "E", "relative_intensity": null, "raman_active": true, "kinetic_energy": "Se 93%"}, {"frequency_cm-1": 145, "symmetry": "E", "relative_intensity": null, "raman_active": true, "kinetic_energy": "Se 79%, Cr 21%"}, {"frequency_cm-1": 171, "symmetry": "T2", "relative_intensity": 7, "raman_active": true, "kinetic_energy": "Se 92%"}, {"frequency_cm-1": 205, "symmetry": "A1", "relative_intensity": null, "raman_active": true, "kinetic_energy": "Se 92%"}, {"frequency_cm-1": 218, "symmetry": "A1", "relative_intensity": null, "raman_active": true, "kinetic_energy": "Se 100%"}, {"frequency_cm-1": 227, "symmetry": "T2", "relative_intensity": 11, "raman_active": true, "kinetic_energy": "Cr 65%, Se 35%", "motion": "stretches Cr–Se"}, {"frequency_cm-1": 230, "symmetry": "E", "relative_intensity": null, "raman_active": true, "kinetic_energy": "Cr 72%, Se 28%", "motion": "stretches Cr–Se"}, {"frequency_cm-1": 234, "symmetry": "T1", "relative_intensity": null, "raman_active": false, "kinetic_energy": "Cr 70%, Se 30%", "motion": "stretches Cr–Se"}, {"frequency_cm-1": 256, "symmetry": "T2", "relative_intensity": 28, "raman_active": true, "kinetic_energy": "Cr 73%, Se 26%", "motion": "stretches Cr–Se"}, {"frequency_cm-1": 276, "symmetry": "T2", "relative_intensity": 8, "raman_active": true, "kinetic_energy": "Cr 68%, Se 31%", "motion": "stretches Cr–Se"}, {"frequency_cm-1": 282, "symmetry": "A1", "relative_intensity": null, "raman_active": true, "kinetic_energy": "Cr 92%", "motion": "stretches Cr–Se"}, {"frequency_cm-1": 322, "symmetry": "T2", "relative_intensity": 100, "raman_active": true, "kinetic_energy": "Al 80%", "motion": "stretches Al–Se"}]}, "ground_state": {"method": "r²SCAN", "program": "dft", "energy_above_hull_meV_per_atom": 0, "magnetic_order": "ferromagnetic"}, "notes_on_the_results": {"notes": ["The Born charges, as means over directions and each element's atoms, are 3.26 for Al, 1.22 for Cr and −1.17 for Se. A line's dipole needn't follow from the mean Born charges, since their principal values run from −0.56 to 2.54 for Cr and from −2.81 to 0.51 for Se. A flat surface's strongest phonon polariton, at which the permittivity is −1, lies at 334 cm⁻¹.", "The remaining notes are on the crystal's structure and ground state.", "Without a U, the gap in r²SCAN of a compound with moments on an open d shell can be several times too narrow."]}, "run_times": {"this_property": ["r²SCAN finite-difference Γ-point phonons with their ground state (14 atoms, 5×5×5 k-mesh, spin-polarised): 5.1 min on 16 vCPUs (Intel Xeon).", "r²SCAN single point with Berry-phase polarisation (14 atoms, 5×5×5 k-mesh, spin-polarised): 81 s on 4 vCPUs (Intel Xeon).", "r²SCAN single point with Berry-phase polarisation, 8 runs (14 atoms, 5×5×5 k-mesh, spin-polarised): 27 to 62 s each on 16 vCPUs, summing to 5.5 min.", "HSE06 single point (14 atoms, 3×3×3 k-mesh, spin-polarised): 93 s on 16 vCPUs (Intel Xeon).", "HSE06 DFPT permittivity and Born charges with their ground state (14 atoms, 3×3×3 k-mesh, further k-points of its own for the field's response, spin-polarised): 11 min on 32 vCPUs (Intel Xeon).", "Together these used 9.2 vCPU-hours."]}}